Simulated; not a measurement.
{"formula": "La5Sn", "space_group": "Cmmm", "property": "magnetic ground state among collinear orders", "method": {"name": "r²SCAN", "program": "dft", "known_error": "On metals with no moment on V to Ni or in an f shell in our tests, it told rightly whether a magnet has a net moment or is an antiferromagnet in 4 of 7, gave moments to 7 of 18 that have no magnetic order, and made weak magnets' moments several times too large. Its competing phases and elements may have used any of our builds. Put on one zero, their energies agreed within 0.13 meV per atom in nine of ten, but about one magnetic run in fifty ended in another state."}, "notes": ["The moments are spins alone, and a site's is that within a sphere whose radius is about 0.4 of its atom's shortest bond.", "A label such as La1 counts that element's sites, in the structure's order.", "The values with spin–orbit coupling rest on a further run, with no atom moved and the spins started along c. All the others leave it out."], "caution": "Some of these results are doubtful; see the notes after them.", "values": {"magnetic_order": "ferromagnetic", "kind_of_order_is_decided_in_this_method": false, "net_moment_μB_per_formula_unit": 0.36, "magnetisation_T": 0.021, "site_moments_μB": {"La1": 0.2, "La2": 0.04}, "spin_polarisation_at_fermi_level_percent": -2, "with_spin_orbit": {"sizes_of_spin_moments_μB": {"La": {"from": 0.05, "to": 0.23}}, "net_spin_moment_μB_per_formula_unit": 0.63}, "without_it_on_the_same_k_points": {"sizes_of_spin_moments_μB": {"La": {"from": 0.0, "to": 0.24}}, "net_spin_moment_μB_per_formula_unit": 0.08}, "list_of_orders": [{"order": "parallel spins", "energy_meV_per_magnetic_atom": 0}, {"order": "no moments", "energy_meV_per_magnetic_atom": 4.5}]}, "structure": {"cell": {"a": 5.014, "b": 16.289, "c": 5.013}, "sites": [["La", "2a", 0, 0, 0], ["La", "4i", 0, 0.3452, 0], ["La", "4j", 0, 0.1606, 0.5], ["Sn", "2c", 0.5, 0, 0.5]], "relaxed_in": "r²SCAN", "starting_structure": "a calculated one from the Alexandria database"}, "ground_state": {"method": "r²SCAN", "program": "dft", "energy_above_hull_meV_per_atom": 44}, "notes_on_the_results": {"notes": ["By their coarse meshes of k-points, the list's energies can be several meV off.", "The polarisation is averaged over about 0.1 eV, and is negative since it favours the minority spin.", "The magnetic order is undecided, since the lowest states are too close to rank with confidence. One of them has no moments, and the values are for another. DFT often gives a metal weak moments that the real one lacks, so this one's may not be real.", "This is the lowest state found from nine collinear starts. The list's distances and energies, per magnetic atom, are from rougher runs with fewer k-points, on the structure relaxed from parallel spins. With the full k-points, and relaxed only where that promised a gain, the best other state lies 2.2 meV per magnetic atom higher. The atoms that count as magnetic here are 1/5 of the La.", "Its states at the Fermi level have no value with spin–orbit coupling, since the ground state and the further runs with it and without it don't all have the same net moment, which may or may not be the coupling's doing."]}}